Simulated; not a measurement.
{"formula": "Ba2Ti3Ir4O18", "space_group": "P2_1/c", "property": "electric field gradients and quadrupole couplings", "method": {"name": "r²SCAN", "program": "dft", "known_error": "These runs use the DFT code's usual PAW data, as the ground state did."}, "notes": ["The gradients are for atoms at rest. Vzz is the tensor's principal value of largest size. A coupling is the size of eQVzz/h, for the isotope's tabulated quadrupole moment Q (Stone, IAEA, INDC(NDS)-0833, 2021). A site's number counts its element's sites in the structure's order.", "Spin–orbit coupling is left out, which can move the gradients at and beside Ir. In our tests it moved some heavy elements' by next to nothing, and Bi's in Bi₂Se₃ by over half.", "The gradients are those of the magnetic state, whose order, uneven filling of the orbitals or slight distortion can give a site a gradient or an asymmetry that the structure's symmetry forbids. Where it makes a site's atoms differ, the largest is given. An NQR line leaves out the hyperfine field of that order, which would split it.", "The gradient at Ir depends on how its open d shell is filled, which spin–orbit coupling, left out here, can change. In our tests on four salts of Fe with nearly degenerate d orbitals, the splittings were mostly 1.6 to 3 times too large.", "The remaining notes are on the crystal's structure and ground state.", "The magnetic orders were compared without spin–orbit coupling, which is strong on Ir, and can change which is lowest.", "r²SCAN can choose the wrong magnetic order, or give one to a crystal that really has none."], "caution": "Some of these results are doubtful; see the notes after them.", "structure": {"cell": {"a": 9.812, "b": 10.056, "c": 7.076, "beta": 110.68}, "sites": [["Ba", "4e", 0.196, 0.09, 0.6325], ["Ti", "2a", 0, 0, 0], ["Ti", "4e", 0.3862, 0.0115, 0.2662], ["Ir", "4e", 0.1146, 0.7491, 0.7308], ["Ir", "4e", 0.492, 0.7456, 0.4964], ["O", "4e", 0.0221, 0.5881, 0.2667], ["O", "4e", 0.0671, 0.165, 0.9136], ["O", "4e", 0.1054, 0.6652, 0.9771], ["O", "4e", 0.1944, 0.5682, 0.6687], ["O", "4e", 0.3029, 0.6915, 0.3602], ["O", "4e", 0.3236, 0.1736, 0.3604], ["O", "4e", 0.4025, 0.0879, 0.0441], ["O", "4e", 0.4177, 0.5782, 0.0506], ["O", "4e", 0.495, 0.6583, 0.7505]], "relaxed_in": "r²SCAN", "starting_structure": "a guess, made by putting other elements into another crystal's structure, and relaxing or resizing it with learned potentials"}, "values": {"sites": {"Ba": {"Vzz_1e21_V_per_m2": 5.78, "asymmetry": 0.24, "isotope": "137Ba", "quadrupole_coupling_size_MHz": 33.0, "highest_NQR_line_MHz": 16.6}, "Ti1": {"Vzz_1e21_V_per_m2": 3.17, "asymmetry": 0.83, "isotope": "49Ti", "quadrupole_coupling_size_MHz": 18.9, "highest_NQR_line_MHz": 3.76}, "Ti2": {"Vzz_1e21_V_per_m2": -3.63, "asymmetry": 0.09, "isotope": "49Ti", "quadrupole_coupling_size_MHz": 21.7, "highest_NQR_line_MHz": 4.64}, "Ir1": {"Vzz_1e21_V_per_m2": -20.3, "asymmetry": 0.92, "Vzz_axis": "towards a neighbouring O", "isotope": "191Ir", "quadrupole_coupling_size_MHz": 401, "highest_NQR_line_MHz": 228}, "Ir2": {"Vzz_1e21_V_per_m2": -10.4, "asymmetry": 0.99, "isotope": "191Ir", "quadrupole_coupling_size_MHz": 205, "highest_NQR_line_MHz": 118}, "O1": {"Vzz_1e21_V_per_m2": 10.1, "asymmetry": 0.58, "isotope": "17O", "quadrupole_coupling_size_MHz": 6.22, "highest_NQR_line_MHz": 1.76}, "O2": {"Vzz_1e21_V_per_m2": 7.8, "asymmetry": 0.42, "isotope": "17O", "quadrupole_coupling_size_MHz": 4.83, "highest_NQR_line_MHz": 1.4}, "O3": {"Vzz_1e21_V_per_m2": 9.38, "asymmetry": 0.06, "isotope": "17O", "quadrupole_coupling_size_MHz": 5.8, "highest_NQR_line_MHz": 1.74}, "O4": {"Vzz_1e21_V_per_m2": 7.08, "asymmetry": 0.57, "isotope": "17O", "quadrupole_coupling_size_MHz": 4.38, "highest_NQR_line_MHz": 1.25}, "O5": {"Vzz_1e21_V_per_m2": 4.03, "asymmetry": 0.69, "isotope": "17O", "quadrupole_coupling_size_MHz": 2.49, "highest_NQR_line_MHz": 0.694}, "O6": {"Vzz_1e21_V_per_m2": 6.73, "asymmetry": 0.14, "isotope": "17O", "quadrupole_coupling_size_MHz": 4.16, "highest_NQR_line_MHz": 1.24}, "O7": {"Vzz_1e21_V_per_m2": 7.34, "asymmetry": 0.52, "isotope": "17O", "quadrupole_coupling_size_MHz": 4.55, "highest_NQR_line_MHz": 1.3}, "O8": {"Vzz_1e21_V_per_m2": 9.07, "asymmetry": 0.34, "isotope": "17O", "quadrupole_coupling_size_MHz": 5.61, "highest_NQR_line_MHz": 1.65}, "O9": {"Vzz_1e21_V_per_m2": 9.24, "asymmetry": 0.81, "isotope": "17O", "quadrupole_coupling_size_MHz": 5.72, "highest_NQR_line_MHz": 1.56}}}, "ground_state": {"method": "r²SCAN", "program": "dft", "energy_above_hull_meV_per_atom": 3, "magnetic_order": "antiferromagnetic"}, "notes_on_the_results": {"notes": ["By Löwdin's projections in the DFT code, Ir1's d orbitals hold 6.76 electrons, and dxy + dx²−y² − (dxz + dyz)/2 − dz² is −0.23, with z along the axis of Vzz; Ir2's d orbitals hold 6.81 electrons, and dxy + dx²−y² − (dxz + dyz)/2 − dz² is −0.27, with z along the axis of Vzz. These counts move charge from anions to cations, so they compare only between sites with like neighbours, and to about 0.03 electron. A positive imbalance makes Vzz more positive, but uneven p orbitals, which aren't counted, often outweigh it.", "The gradient at Ir1 and Ir2 is less sure than the known error says.", "Where the asymmetry is near 1, Vzz's sign and axis say little.", "The remaining notes are on the crystal's structure and ground state.", "Without a U, the gap in r²SCAN of a compound with moments on an open d shell can be several times too narrow.", "By the formula's charges, its Ir has four 5d electrons, and in an octahedron spin–orbit coupling usually leaves such an ion with no moment (J = 0). So the real crystal may well have no moments on Ir, and no order of them. In our tests K₂OsBr₆ and Ba₂YIrO₆ kept their moments even with the coupling, though both are really non-magnetic (Warzanowski et al., doi:10.1103/PhysRevB.108.125120, 2023; and Hammerath et al., arXiv:1707.06027, 2017).", "We don't give the band gap with spin–orbit coupling, which is in doubt."]}, "run_times": {"this_property": ["r²SCAN single point with electric field gradients (108 atoms, 36 k-points, spin-polarised): 6.0 min on 16 vCPUs (Intel Xeon).", "r²SCAN single point (108 atoms, 36 k-points, spin-polarised): 10 min on 16 vCPUs (Intel Xeon).", "Together these used 4.4 vCPU-hours."]}}